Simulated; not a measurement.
{"formula": "C22H18F4I2N2S2", "space_group": "P-1", "property": "spin–orbit splittings at the band edges", "method": {"name": "r²SCAN with spin–orbit coupling", "program": "dft", "known_error": "In our tests on 11 semiconductors with no atom heavier than tellurium, r²SCAN's split-off energies were typically 5% under the measured ones (in Carrier and Wei, arXiv:cond-mat/0403409), while its gaps are usually too narrow, and its spin splittings have had only one test against measurement (Sakano et al., arXiv:1205.3005)."}, "notes": ["The bands, and so the gap, were made self-consistent with spin–orbit coupling, with no atom moved.", "The crystal has an inversion, which with time reversal keeps every level twofold, so no band's spins are split.", "Coordinates of k are in the reciprocal axes of the conventional cell.", "The remaining notes are on the crystal's structure and ground state.", "In a crystal of molecules, the gap in r²SCAN+rVV10 was typically 35 to 45% narrower than by G₀W₀ in our tests."], "values": {"r²SCAN_gap_without_the_coupling_eV": 2.74, "r²SCAN_gap_with_the_coupling_eV": 2.71, "valence_top_at": "near k = (−0.5, 0.25, 0.5)", "conduction_bottom_at": "near k = (−0.42, 0.5, 0.25)", "valence_spin_splitting_meV": 0, "valence_spin_splitting_coefficient_α_eV_Å": 0, "conduction_spin_splitting_meV": 0, "conduction_spin_splitting_coefficient_α_eV_Å": 0}, "structure": {"cell": {"a": 8.031, "b": 8.425, "c": 9.251, "alpha": 100.07, "beta": 92.2, "gamma": 111.11}, "sites": [["C", "2i", 0.0346, 0.4202, 0.207], ["C", "2i", 0.1359, 0.8308, 0.5999], ["C", "2i", 0.1454, 0.6024, 0.7396], ["C", "2i", 0.225, 0.7191, 0.6475], ["C", "2i", 0.2421, 0.5074, 0.7846], ["C", "2i", 0.3441, 0.974, 0.072], ["C", "2i", 0.3943, 0.7373, 0.6029], ["C", "2i", 0.4079, 0.5218, 0.737], ["C", "2i", 0.4139, 0.1157, 0.005], ["C", "2i", 0.4321, 0.8588, 0.0653], ["C", "2i", 0.4841, 0.6372, 0.6455], ["H", "2i", 0.0467, 0.4737, 0.1072], ["H", "2i", 0.0567, 0.2982, 0.1832], ["H", "2i", 0.0817, 0.3785, 0.5035], ["H", "2i", 0.0914, 0.1769, 0.5131], ["H", "2i", 0.1449, 0.5124, 0.2882], ["H", "2i", 0.1856, 0.4205, 0.859], ["H", "2i", 0.4547, 0.831, 0.5348], ["H", "2i", 0.3854, 0.3483, 0.3905], ["H", "2i", 0.4784, 0.4457, 0.774], ["N", "2i", 0.0268, 0.2476, 0.472], ["S", "2i", 0.2408, 0.0477, 0.6408], ["I", "2i", 0.1169, 0.9392, 0.1834], ["F", "2i", 0.334, 0.2301, 0.0064], ["F", "2i", 0.3698, 0.72, 0.1276]], "relaxed_in": "r²SCAN+rVV10", "starting_structure": "a measured one from the Crystallography Open Database"}, "ground_state": {"method": "r²SCAN+rVV10", "program": "dft", "energy_above_hull_meV_per_atom": 266, "magnetic_order": "none"}, "notes_on_the_results": {"notes": ["Without the coupling, neither edge is a threefold level that lies clear of the other bands, so no split-off energy is given.", "The remaining notes are on the crystal's structure and ground state.", "Its volume ends 8% smaller than in the measured structure from which it began. The calculation leaves out thermal and zero-point expansion."]}, "run_times": {"this_property": ["r²SCAN single point, 2 runs (50 atoms): 8 s (18 k-points) and 34 s (72 k-points) on 16 vCPUs (Intel Xeon).", "r²SCAN single point with band energies, 3 runs (50 atoms, 18 k-points): from 22 s (bands at 45 k-points) to 40 s (bands at 82 k-points) on 16 vCPUs (Intel Xeon), summing to 91 s.", "r²SCAN+SOC single point with band energies (50 atoms, 18 k-points, with a search for the band edges over many further k-points): 34 s on 16 vCPUs (Intel Xeon).", "Together these used 45 vCPU-minutes."]}}